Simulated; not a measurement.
{"film": "amorphous InGaZnO₄", "defect": "an oxygen vacancy", "method": "Plane-wave PAW DFT in VASP 6.6.1, with the potentials In_d, Ga_d_GW, Zn, O and H, at 450 eV, in a periodic amorphous cell of about 72 metal atoms, made self-consistent at the one k-point (¼, ¼, ¼). Each run begins with a rough one in PBEsol, which in a charged cell gives a BRMIX warning, as it starts from neutral atoms. Every run is a single point at a structure that r²SCAN relaxed in our DFT code, in a cell that a learned potential had quenched. A defect's structure is a minimum from a search about one site. It needn't be the lowest there, nor its charge the stable one. The cell has one defect for about 100 O, and a uniform background cancels any charge. Its O are matched to the perfect film's by the least movement, which also names any vacant site, and a distance from the defect is from the nearest of that site and its H. r²SCAN and LAK are meta-GGAs, and HSE06 is a screened hybrid. A quadrupole coupling, as NMR sees it, is C_Q = eQV_zz/h, where V_zz is the largest principal value in size of the electric field gradient at the nucleus, with the atoms at rest and no spin. η is that tensor's asymmetry, from 0 to 1, and near 1 the sign of C_Q means little. Q is 2.85783 for ²H, −25.58 for ¹⁷O, 772 for ¹¹⁵In, 107 for ⁷¹Ga and 122 for ⁶⁷Zn, in mb (Pyykkö, Mol. Phys. 116, 1328, 2018), the last good to 8%. The cores are frozen, so their polarisation is left out. The atoms described are any H, any hydroxyl's O, the nearest metal to any H on metal and, where electrons are trapped, the nearby metal or pair of metals whose spheres gain most s electrons in r²SCAN. Beside an H, those must also match the metals that hold the electrons in our DFT code. If that leaves no O or no metal, the most changed one is added, which is that within 4 Å whose 1s level the defect moves most, up or down. In, Ga and Zn count as bonded to O within 2.65, 2.35 and 2.5 Å, and to H within 2.45, 2.2 and 2.25, and H to O within 1.3.", "film's_making": "The film is modelled by 8 cubic, periodic and stoichiometric cells of 168 atoms, with no surface and no hydrogen of their own. A learned potential cooled each from a melt, at 10 K/ps from 1,900 to 700 K, at no pressure. r²SCAN relaxed the cells to zero pressure, though a cube keeps a shear stress of about 1 GPa, and aged them: it put a vacancy (neutral, and +2) or a proton at each O, or a hydride beside each metal atom, relaxed, undid that and relaxed again, and kept any form that was over 0.04 eV lower with no O–O or metal–metal bond. A wider search can still find lower ones. A sputtered or ALD film isn't made so, and its structure may differ.", "known_errors": "Against PySCF's r²SCAN with all electrons in 11 small molecules, the gradients at In, Ga and Zn were on average 10 to 12% too small with the usual potentials, and 2 to 4% with semicore ones, which free the next s and p shells. With either they were about 4% too small at O, and 3% too large at H. In four cells of amorphous InGaZnO₄, semicore potentials raised In's by 10%, Ga's by 9% and Zn's by 4%. No value here is corrected for that. In five defects' cells with the usual potentials, a cutoff of 600 eV or four k-points moved an element's in r²SCAN by under 1% on average. No larger cell was tried, and no second code has repeated a film.", "lab_check": "Against seven measured couplings of Zn, Ga and O in crystalline oxides and hydroxides, r²SCAN's median miss was 20%, which misses our bar of 15%, LAK's 20% and HSE06's 18%. r²SCAN's were 20 to 26% too small at three Ga, 43% at the one Zn, and up to 17% too large at three O. With semicore potentials, which we tried afterwards, its median miss was 18%. We found none at In or H, or in a film.", "series": "Quadrupole couplings: oxygen vacancies in amorphous InGaZnO₄", "cell": {"name": "cell 8, site 101", "atoms_with_no_defect": "In24 Ga24 Zn24 O96", "side_Å": 12.92, "film's_density_g/cm³": 5.84}, "charge": "0", "metals_about_the_vacant_site_in_the_perfect_film": "InGaZn", "atoms_within_4_Å_of_the_defect_or_described_below,_by_their_numbers_in_this_cell,_xyz_in_Å": "the vacant site: 0.00 0.00 0.00; In 11: -1.28 0.89 0.26; Ga 40: -0.43 -1.34 -0.82; O 114: 0.97 -2.42 -0.13; O 85: 0.36 2.42 0.93; Zn 59: 2.10 1.58 0.36; O 74: -0.12 -0.78 -2.56; O 126: -1.14 -1.72 1.89; O 142: 2.23 0.96 -1.43; O 164: -1.52 1.05 2.39; Zn 69: 0.80 -2.38 1.77; O 118: -1.52 -2.87 -0.94; Ga 42: -0.70 -0.43 3.34; In 20: 1.08 0.77 -3.19; O 84: -2.55 2.32 -0.62; O 132: 1.12 -1.12 3.17; Zn 57: -0.04 2.39 2.95; O 115: 3.02 1.36 2.03; O 121: -0.15 2.57 -2.99", "about_this_form": ["The perfect film here is a lower form of the cell, to which the search for this defect led."], "nuclei": [{"nucleus": "¹⁷O of atom 85", "is": "the most changed O within 4 Å", "neighbours_(and_how_many_O_each_metal_has)": "Ga at 1.88 Å (4 O), Zn at 2.02 Å (3 O), Zn at 2.06 Å (5 O), In at 2.34 Å (3 O)", "from_the_defect_Å": 2.62, "in_the_perfect_film": "Ga at 1.83 Å (4 O), Zn at 1.95 Å (5 O), Zn at 1.98 Å (4 O)", "moved_from_there_Å": 0.68, "in_the_perfect_film_in_r²SCAN": {"C_Q_MHz": 3.37, "η": 0.66}, "C_Q_MHz": {"r²SCAN": -2.07, "LAK": -2.0, "HSE06": -2.13}, "η": {"r²SCAN": 0.56, "LAK": 0.55, "HSE06": 0.54}}, {"nucleus": "¹¹⁵In of atom 11", "is": "a metal with a share of the trapped electrons", "neighbours": "O at 2.11, 2.16 and 2.34 Å; nearest metal Ga at 2.62 Å", "from_the_defect_Å": 1.58, "in_the_perfect_film": "O at 2.09, 2.13, 2.21, 2.23, 2.28 and 2.50 Å; nearest metal Ga at 3.04 Å", "moved_from_there_Å": 0.9, "s_electrons_gained_in_r²SCAN": 0.22, "in_the_perfect_film_in_r²SCAN": {"C_Q_MHz": -188, "η": 0.51}, "C_Q_MHz": {"r²SCAN": 406, "LAK": 406, "HSE06": 427}, "η": {"r²SCAN": 0.95, "LAK": 0.98, "HSE06": 0.97}}, {"nucleus": "⁷¹Ga of atom 40", "is": "a metal with a share of the trapped electrons", "neighbours": "O at 1.85, 1.88 and 1.90 Å; nearest metal In at 2.62 Å", "from_the_defect_Å": 1.63, "in_the_perfect_film": "O at 1.80, 1.84, 1.89 and 1.90 Å; nearest metal Zn at 2.84 Å", "moved_from_there_Å": 0.66, "s_electrons_gained_in_r²SCAN": 0.05, "in_the_perfect_film_in_r²SCAN": {"C_Q_MHz": 27.0, "η": 0.38}, "C_Q_MHz": {"r²SCAN": 13.2, "LAK": 13.7, "HSE06": 13.5}, "η": {"r²SCAN": 0.98, "LAK": 0.93, "HSE06": 0.98}}], "other_atoms_within_4_Å": {"columns": "the atom (and its neighbours), its distance from the defect in Å, C_Q in MHz in the perfect film in r²SCAN, the same here in r²SCAN, LAK and HSE06, and η here in r²SCAN", "rows": ["O 114 (InGaZn, was In2GaZn) 2.61 -2.85 3.58 3.43 3.61 0.73", "Zn 59 (3 O, was 4 O) 2.65 18.6 41.8 42.6 42.2 0.60", "O 74 (In2Ga) 2.68 4.30 4.57 4.15 4.93 0.47", "O 126 (Ga2Zn, was InGa2Zn) 2.80 2.74 -3.81 -3.63 -3.95 0.70", "O 142 (InGaZn) 2.82 4.50 4.89 4.52 5.07 0.54", "O 164 (InGaZn2) 3.03 -1.76 1.97 1.90 2.07 0.78", "Zn 69 (4 O) 3.07 -20.3 -25.5 -25.7 -26.8 0.58", "O 118 (InGa2) 3.38 -5.08 -4.42 -4.19 4.62 0.99", "Ga 42 (5 O) 3.43 15.5 10.6 10.6 11.0 0.92", "In 20 (5 O) 3.45 -126 117 116 124 0.79", "O 84 (InGaZn) 3.51 5.62 5.44 4.99 5.72 0.43", "O 132 (GaZn3) 3.55 2.56 1.61 1.44 1.72 0.62", "Zn 57 (5 O) 3.80 16.8 11.8 12.1 11.8 0.77", "O 115 (InZn3) 3.88 0.63 -1.15 -1.05 -1.15 0.36", "O 121 (InGaZn2) 3.94 3.68 3.45 -3.18 3.66 0.95"]}, "run_times": ["r²SCAN ground state, with core levels and field gradients, in VASP, 2 runs (167 to 168 atoms): 454 to 681 s each on 16 vCPUs (AMD EPYC, Intel Xeon).", "LAK ground state, with core levels and field gradients, in VASP (167 atoms): 705 s on 16 vCPUs (Intel Xeon).", "HSE06 ground state, with core levels and field gradients, in VASP (167 atoms): 3,334 s on 16 vCPUs (AMD EPYC)."]}